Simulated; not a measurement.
{"formula": "BiCuO3", "space_group": "P2_1/c", "property": "refractive index and optical absorption", "method": {"name": "r²SCAN by independent particles, moved to HSE06's gap, without excitons, local fields, phonons or spin–orbit coupling", "program": "dft", "known_error": "In our tests on 54 crystals with direct gaps over 1.2 eV, it missed the refractive index measured below the gap by 3% on average, while Abbe numbers were about a quarter too high, and absorption near the edge was often only half the measured."}, "notes": ["The onsets share the error of HSE06's gap. In our tests on 80 compounds of Cu or Ag, HSE06 missed the measured gap by 0.35 eV on average, and was usually too narrow.", "Coordinates of k are in the reciprocal axes of the conventional cell.", "The remaining notes are on the crystal's structure and ground state.", "r²SCAN binds monovalent Cu in oxides too weakly against divalent Cu and the metal, by about 0.1 eV for each Cu atom in our test against measurement. So it makes Cu₂O unstable against CuO and Cu, though the real one is stable.", "r²SCAN puts Cu's and Ag's filled d levels too high, so such a compound's gap is typically 0.8 to 1.5 eV too narrow, and can close."], "caution": "Some of these results are doubtful; see the notes after them.", "structure": {"cell": {"a": 6.243, "b": 5.168, "c": 8.63, "beta": 102.12}, "sites": [["Bi", "4e", 0.1897, 0.2059, 0.1538], ["Cu", "4e", 0.4043, 0.7162, 0.0534], ["O", "4e", 0.13, 0.6886, 0.5639], ["O", "4e", 0.3147, 0.0999, 0.4556], ["O", "4e", 0.4975, 0.0002, 0.8292]], "relaxed_in": "r²SCAN", "starting_structure": "a calculated one from the Alexandria database"}, "values": {"refractive_index_at_long_wavelengths": 2.59, "electronic_permittivity": 6.72, "refractive_index_at_589_nm": 3.06, "refractive_index_at_589_nm_by_polarisation": {"at 36° from a": 2.95, "along b": 3.09, "at 48° from c": 3.13}, "birefringence_at_long_wavelengths": 0.231, "birefringence_at_589_nm": 0.181, "abbe_number": null, "onset_of_direct_absorption_at_1_per_μm_eV": 2.16, "onset_above_band_gap_eV": 0.39, "onset_of_direct_absorption_at_10_per_μm_eV": 2.45, "direct_absorption_at_589_nm_per_μm": 0, "efficiency_of_an_ideal_solar_cell_0.5_μm_thick_by_direct_absorption_percent": 15.2}, "ground_state": {"method": "r²SCAN", "program": "dft", "energy_above_hull_meV_per_atom": 52, "magnetic_order": "none"}, "notes_on_the_results": {"notes": ["Every transition is moved up by 1.16 eV, which makes the least direct gap 2.14 eV, as in HSE06. The band gap in HSE06 is 1.77 eV, and without phonons nothing is absorbed between the two.", "The transition across r²SCAN's least direct gap, at a point near k = (0, 0.43, 0.13), is forbidden or nearly so: its Kane energy 2|p|²/m is under 0.01 eV. No transition at that point up to 3.0 eV higher has a mean Kane energy of 1 eV.", "Some polarisation reaches 1 per μm at 2.15 eV, and at 2.24 eV all of them do, a spread of 0.10 eV. The first polarisation lies perpendicular to the ab plane and the last at 4° from a, 86° apart.", "Up to 9 eV, the mean ε₂, smoothed by 0.1 eV, has peaks of 7.3 at 3.6 eV, 6.0 at 6.2 eV and 5.9 at 7.4 eV.", "The mean index rises by 0.2797 from 656 to 486 nm, for an Abbe number of 7.4, which doesn't count, since the crystal absorbs at or near those wavelengths.", "Sunlight (AM1.5G) offers 20.4 mA/cm² above the band gap of 1.77 eV, of which a film 500 nm thick on a mirror, with no reflection at its front, absorbs 11.3 by direct transitions. With only the radiative loss of a perfect absorber with that gap, a film's efficiency would be 15.2%. With so indirect a gap a real film also absorbs with a phonon's help, as silicon does, and could be far more efficient. That is as uncertain as the absorption near the edge.", "The shift exceeds the gap that it corrects, so the strength of the absorption near the edge is uncertain. If p, d or f levels of Bi form a band edge, spin–orbit coupling mixes them, which can brighten a weak or forbidden transition, though not one that parity forbids, and can shrink the spread between polarisations.", "Spin–orbit coupling, which is left out, narrows the least direct gap by 0.05 eV, and may move the onsets by as much. The absorption at 589 nm could then be much stronger."]}, "run_times": {"this_property": ["HSE06 single point with band energies (20 atoms, 64 k-points, bands at 4 k-points): 62 s on 16 vCPUs (AMD EPYC).", "r²SCAN single point with independent-particle optics (20 atoms, 120 k-points, 164 bands, k·p interpolation between the k-points): 33 s on 16 vCPUs (AMD EPYC).", "r²SCAN single point with independent-particle optics (20 atoms, 120 k-points, 1 k-point for the optics, 26 empty bands): 15 s on 16 vCPUs (AMD EPYC).", "Together these used 29 vCPU-minutes."]}}